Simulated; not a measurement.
{"reaction": "TeI2 + NH3 → TeI(NH2) + HI", "what": "Exchange of I in tellurium diiodide with NH3, in the gas", "ligands": {"NH2": "amido"}, "about": "Each species is calculated as one uncharged molecule in vacuum, in its lowest form found, whatever its form in a real solid, liquid or vapour. Molecules are chosen to fill series, and some have never been made.", "series": ["Exchange of I in MI2 with NH3, in the gas", "Exchange of X in TeX2 with NH3, in the gas"], "method": {"program": "The DFT code, in Gaussian basis sets, with all electrons and scalar relativity (X2C).", "structures": "Shapes, conformers and spins were searched with the learned potential OrbMol-v2. The lowest few of each spin were then relaxed in PBE0-D3(BJ), which also gave the harmonic vibrations. That used x2c-TZVPPall on C and H, and the energies' basis on other atoms.", "energies": "Single points on those structures, each with a search for lower electronic states, in x2c-TZVPPall (quadruple zeta from K on) with added diffuse functions, and with no counterpoise correction. Open shells are unrestricted, and so is a singlet where that lowers it. Each species has the spin that is lowest in ωB97M-V, which is the main method. ωB97M(2) is a double hybrid.", "CCSD(T)": "On restricted Hartree–Fock orbitals, in x2c-TZVPPall, plus MP2's change on going to x2c-QZVPPall with added diffuse functions. Hf to Hg instead have cc-pwCVTZ-PP and cc-pwCVQZ-PP, with core potentials. The valence is correlated, with any shells just under it, and the rest is frozen. It isn't extrapolated to a complete basis.", "thermal_terms": "An ideal gas at 1 bar, of rigid rotors with PBE0-D3(BJ)'s unscaled harmonic vibrations. The entropy of modes under about 100 cm⁻¹ is damped by Grimme's formula. Only one conformer counts, so entropies and free energies of floppy molecules are rough. All the methods share these terms, and the spin–orbit shift.", "charges_and_bond_orders": "Intrinsic charges and spin populations come from the DFT code's own form of intrinsic atomic orbitals, and bond orders are Wiberg–Mayer indices in similar orbitals.", "spin_orbit_coupling": "Its shift is that of self-consistent two-component PBE0, in a triple-zeta basis with spin–orbit core potentials on heavy atoms. A light degenerate radical has its first-order lowering instead, and a free F, Cl or Br atom has its hydride's shift plus that lowering (an atom's from the DFT code's built-in PBE atom)."}, "check_against_measurements": "This reaction counts as unchecked, as the check had too few cases like it. On 30 measured exchange enthalpies (nearly all the mean, per ligand, of replacing all of a centre's halides, methyls or hydrides with HF or water), ωB97M-V is off by a mean of 5 kJ/mol (11%), and passes the marks that were set beforehand.", "check_of_the_search": "Of 139 random reactions that were searched again, with 2.5 times the effort and other random starts, 0 of 263 species and 2 of 32 saddles came out over 4 kJ/mol lower. The largest fall in a barrier was 41 kJ/mol (13%). The reaction enthalpies moved by a mean of 0.1 kJ/mol (0.04%). That leaves out 1 whose repeat hadn't ended.", "products_less_reactants": {"enthalpy_at_298_K_kJ_per_mol": {"ωB97M-V": 80.3, "PBE0-D3(BJ)": 87.2, "r²SCAN-D4": 82.2, "ωB97M(2)": 82.3, "CCSD(T)": 81.9}, "agreement": "The 5 values agree on its sign. They span 7 kJ/mol, or 9% of ωB97M-V's.", "its_parts_kJ_per_mol": {"ωB97M-V electronic energy": 87.6, "spin–orbit shift": 3.5, "PBE0-D3(BJ) zero-point energy": -9.4, "heating to 298 K": -1.3}, "PBE0-D3(BJ)_entropy_at_298_K_J_per_mol_K": 0, "ωB97M-V_Gibbs_energy_at_1_bar_kJ_per_mol": {"298 K": 80, "500 K": 79, "700 K": 77}, "D3(BJ)_dispersion's_part_of_PBE0's_value_kJ_per_mol": 1.7}, "barrier": {"path": "One step, in the reactant's spin, in which one molecule of the co-reactant binds to the centre, and passes a hydrogen to the leaving ligand's donor atom. No other mechanism was searched, and one may be faster. Any complex of the two reactants isn't calculated here. Where a Lewis acid meets a base such as NH3 or H2O, the barrier from their complex can be higher by 100 kJ/mol or more.", "search": "It's the lowest found in 40 tries with the learned potential OrbMol-v2, refined in ωB97M-V. It was followed downhill to both sides in ωB97M-V too.", "check_against_measurements": "This kind of step is unchecked, as the check had no such case. A check on 9 measured activation energies (of β-hydride elimination from alkyls of B, Al and Ga, and of the decay of SiH4, Si2H6 and GeH4) missed its marks, as only 5 gave a saddle in PBE0. With ωB97M-V added for such saddles, 9 of the same cases give one, and ωB97M-V is off by a mean of 10 kJ/mol (6.3%), and most on Si2H6, whose saddle lies under its products. Its changes between like molecules are 83% off, and too few are clear for a verdict.", "notes": ["PBE0-D3(BJ) gave no saddle here that could be followed down to both sides, so for this barrier the structures and vibrations of the saddle and the reactants are ωB97M-V's.", "In enthalpy the saddle lies below the separate products, so parting those takes more than this barrier."], "from_the_separate_reactants_to_the_saddle_without_tunnelling": {"enthalpy_at_298_K_kJ_per_mol": {"ωB97M-V": 72.4, "PBE0-D3(BJ)": 62.7, "r²SCAN-D4": 57.0, "ωB97M(2)": 71.6, "CCSD(T)": 70.8}, "agreement": "The 5 values agree on its sign. They span 15 kJ/mol, or 21% of ωB97M-V's.", "its_parts_kJ_per_mol": {"ωB97M-V electronic energy": 81.4, "spin–orbit shift": 3.3, "ωB97M-V zero-point energy": -7.8, "heating to 298 K": -4.5}, "ωB97M-V_entropy_at_298_K_J_per_mol_K": -150, "ωB97M-V_Gibbs_energy_at_1_bar_kJ_per_mol": {"298 K": 117, "500 K": 149, "700 K": 181}, "D3(BJ)_dispersion's_part_of_PBE0's_value_kJ_per_mol": -7.8}, "saddle_in_ωB97M-V_with_PBE0's_charges_and_orders": {"imaginary_wavenumber_cm⁻¹": 455, "breaking": [{"bond": "N–H", "length_Å": 1.545, "order": 0.27}, {"bond": "Te–I", "length_Å": 3.652, "order": 0.09}], "forming": [{"bond": "I–H", "length_Å": 1.746, "order": 0.69}, {"bond": "Te–N", "length_Å": 2.046, "order": 0.86}], "moving_hydrogen's_intrinsic_charge_e": 0.14, "centre's_intrinsic_charge_e": 0.46, "atoms_Å": "Te 0.000 0.000 0.000; I 2.627 -0.542 0.234; I -3.263 1.453 0.761; N -0.143 1.241 1.620; H -1.653 1.512 1.432; H 0.435 2.067 1.524; H 0.081 0.768 2.487"}}, "rates": {"method": "Transition-state theory for this one path, with no tunnelling or recrossing, for a free precursor molecule in 100 Pa of the co-reactant. It's capped where the step or its reverse would outrun the collisions of hard spheres 5 Å across. Where the two bind by over about 90 kJ/mol, most of the precursor can be held as their complex, and reacts more slowly than this. It's the forward rate alone, in the high-pressure limit, so a small molecule at a reactor's pressure can be far slower, and a surface far faster. The rates aren't checked against measurements, and an error of 10 kJ/mol changes one 8-fold at 300 °C. The methods share their entropies, whose error can be tenfold too, and isn't in the spread.", "200 °C": {"log10_of_the_rate_per_s": {"ωB97M-V": -6.0, "PBE0-D3(BJ)": -4.9, "r²SCAN-D4": -4.3, "ωB97M(2)": -5.9, "CCSD(T)": -5.8}, "spread_across_methods_in_powers_of_ten": 1.7, "in_ωB97M-V": {"set_by": "the saddle", "ΔH_kJ_per_mol": 73, "log10_of_the_prefactor_of_exp(−ΔH/RT)_per_s": 2.1}}, "300 °C": {"log10_of_the_rate_per_s": {"ωB97M-V": -4.6, "PBE0-D3(BJ)": -3.7, "r²SCAN-D4": -3.2, "ωB97M(2)": -4.5, "CCSD(T)": -4.4}, "spread_across_methods_in_powers_of_ten": 1.4, "in_ωB97M-V": {"set_by": "the saddle", "ΔH_kJ_per_mol": 74, "log10_of_the_prefactor_of_exp(−ΔH/RT)_per_s": 2.2}}, "400 °C": {"log10_of_the_rate_per_s": {"ωB97M-V": -3.5, "PBE0-D3(BJ)": -2.8, "r²SCAN-D4": -2.4, "ωB97M(2)": -3.5, "CCSD(T)": -3.4}, "spread_across_methods_in_powers_of_ten": 1.2, "in_ωB97M-V": {"set_by": "the saddle", "ΔH_kJ_per_mol": 75, "log10_of_the_prefactor_of_exp(−ΔH/RT)_per_s": 2.3}}}, "species": [{"species": "TeI2", "name": "tellurium diiodide", "formula": "I2Te", "spin": "singlet", "starts_relaxed": {"by the learned potential": 8, "by DFT, until clearly higher": 3}, "in_PBE0-D3(BJ)": {"bonds_to_the_centre": [{"ligand": "I", "count": 2, "distances_Å": {"Te–I": 2.681}, "bond_order": 0.99, "relaxed_force_constant_N_per_m": 165, "ligand's_intrinsic_charge_e": -0.1}], "angles_degrees": {"I–Te–I": [101]}, "centre's_charge_e": {"intrinsic": 0.21, "Bader": 0.36}, "dipole_moment_D": 0.76, "highest_filled_level_eV": -6.37, "orbital_gap_eV": 3.23, "zero_point_energy_kJ_per_mol": 2.9, "entropy_at_298_K_J_per_mol_K": 339, "strongest_harmonic_infrared_bands_[cm⁻¹,km/mol]": [[210, 16]], "atoms_Å": "Te 0.000 0.000 0.000; I 1.402 -2.103 0.894; I -2.457 -0.579 0.902"}}, {"species": "NH3", "name": "ammonia", "formula": "H3N", "smiles": "N", "spin": "singlet"}, {"species": "TeI(NH2)", "name": "amidoiodotellurium", "formula": "H2INTe", "spin": "singlet", "starts_relaxed": {"by the learned potential": 24, "by DFT, until clearly higher": 3}, "in_PBE0-D3(BJ)": {"bonds_to_the_centre": [{"ligand": "I", "count": 1, "distances_Å": {"Te–I": 2.718}, "bond_order": 0.9, "relaxed_force_constant_N_per_m": 147, "ligand's_intrinsic_charge_e": -0.2}, {"ligand": "NH2", "count": 1, "distances_Å": {"Te–N": 1.984}, "bond_order": 1.0, "relaxed_force_constant_N_per_m": 272, "ligand's_intrinsic_charge_e": -0.24}], "angles_degrees": {"I–Te–N": [104]}, "centre's_charge_e": {"intrinsic": 0.45, "Bader": 0.68}, "dipole_moment_D": 1.54, "highest_filled_level_eV": -6.24, "orbital_gap_eV": 3.86, "zero_point_energy_kJ_per_mol": 70.1, "entropy_at_298_K_J_per_mol_K": 325, "strongest_harmonic_infrared_bands_[cm⁻¹,km/mol]": [[391, 22], [527, 223], [716, 23], [3560, 28], [3670, 39]], "atoms_Å": "Te 0.000 0.000 0.000; I -2.440 -1.193 0.090; N 0.410 0.364 1.907; H -0.214 1.024 2.348; H 0.518 -0.464 2.474"}}, {"species": "HI", "name": "hydrogen iodide", "formula": "HI", "smiles": "I", "spin": "singlet"}], "run_times": ["search over shapes, conformers and spins, with the learned potential OrbMol-v2, 4 runs (2 to 5 atoms): 10 to 23 s each on 4 vCPUs (AMD EPYC).", "PBE0-D3(BJ) relaxations and vibrations, in the DFT code, 4 runs (2 to 5 atoms): 7 to 307 s each on 4 vCPUs (AMD EPYC).", "single points in four functionals, with PBE0's charges and bond orders, in the DFT code, 7 runs (2 to 7 atoms): 7 to 202 s each on 4 vCPUs (AMD EPYC).", "PBE0 single points without and with spin–orbit coupling, in the DFT code, 7 runs (2 to 7 atoms): 3 to 15 s each on 4 vCPUs (AMD EPYC).", "CCSD(T) in a triple-zeta basis, and MP2 in a quadruple-zeta one, in the DFT code, 3 runs (3 to 5 atoms): 19 to 30 s each on 8 vCPUs (AMD EPYC).", "CCSD(T) in a triple-zeta basis, and MP2 in a quadruple-zeta one, in the DFT code, 3 runs (2 to 4 atoms): 3 to 4 s each on 4 vCPUs (AMD EPYC).", "search for the saddle point, with the learned potential OrbMol-v2 (7 atoms): 152 s on 4 vCPUs (AMD EPYC).", "PBE0-D3(BJ) saddle search and vibrations, in the DFT code (7 atoms): 583 s on 4 vCPUs (AMD EPYC).", "ωB97M-V saddle search, relaxations and vibrations, in the DFT code (7 atoms): 998 s on 8 vCPUs (AMD EPYC).", "CCSD(T) in a triple-zeta basis, and MP2 in a quadruple-zeta one, in the DFT code (7 atoms): 54 s on 16 vCPUs (AMD EPYC)."]}